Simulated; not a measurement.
{"formula": "Ca4PI5", "space_group": "C2/m", "property": "orbital make-up of the electronic states", "method": {"name": "r²SCAN+rVV10, with Löwdin's projections of the states", "program": "our DFT code", "known_error": "In our tests on 61 crystals, our DFT code and VASP agreed within 0.05 eV on a centre and 1 point on a share nine times in ten, but another choice of orbitals often changes a share by 10 to 60% of itself, and typically moves a centre by 0.1 eV, or by 0.3 for an early metal's d and 0.7 for a metal's p."}, "notes": ["Our DFT code projects the states on free atoms' orbitals, made orthogonal by Löwdin's method, and our own script averages over energy, so counts and shares are approximate.", "A shell's centre is the mean energy of the middle 80% of its filled states, over all its element's atoms, and its marks are the means around their 10% and 90% points. Its count includes its share of the bonds, so a formally empty shell has one too.", "Energies are from the valence-band top, and states are counted down to −17 eV. A shell may have gaps between its marks, so its centre is a mean and needn't be a level. Weight in a distant band can pull a mark far out, and the centre too.", "The shares of the highest filled and the lowest empty state are means over any states that are degenerate with them. Those within 0.3 eV can differ, since a flatter band nearby can outweigh that state.", "The rest of the states lies in shells that aren't named, such as most elements' outer s, or in no orbital, as between the atoms. Most metals' empty p shells aren't projected on, so their neighbours' counts and shares take in part of that weight.", "The empty d shell of Ca is projected on for the shares, and not for the counts.", "The d shell of Ca is wide enough to take in part of the neighbours' states, so its weight in the filled states can be too high.", "These states are calculated without spin–orbit coupling, which would split I 5p.", "The remaining notes are on the crystal's structure and ground state.", "The gap of a halide in r²SCAN+rVV10 is typically 25 to 35% too narrow, by our tests."], "structure": {"cell": {"a": 19.142, "b": 4.345, "c": 8.679, "beta": 103.62}, "sites": [["Ca", "4i", 0.1528, 0, 0.0838], ["Ca", "4i", 0.4982, 0, 0.7778], ["P", "2a", 0, 0, 0], ["I", "2c", 0, 0, 0.5], ["I", "4i", 0.3301, 0, 0.1692], ["I", "4i", 0.331, 0, 0.6575]], "relaxed_in": "r²SCAN+rVV10", "starting_structure": "a calculated one from the Alexandria database"}, "values": {"filled_shells": {"P 3p": {"electrons_per_atom": 5.0, "centre_eV": -0.56, "lower_mark_eV": -1.5, "upper_mark_eV": -0.2}, "I 5p": {"electrons_per_atom": 5.7, "centre_eV": -2.46, "lower_mark_eV": -3.5, "upper_mark_eV": -1.5}}, "shares_within_0.3_eV_of_the_valence_band_top_percent": {"P 3p": 68, "Ca 3d": 21, "I 5p": 8, "the rest": 3}, "shares_within_0.3_eV_of_the_conduction_band_bottom_percent": {"Ca 3d": 87, "I 5p": 3, "the rest": 9}, "shares_of_the_highest_filled_state_percent": {"P 3p": 72, "Ca 3d": 20, "I 5p": 7, "the rest": 1}, "shares_of_the_lowest_empty_state_percent": {"Ca 3d": 88, "I 5p": 2, "the rest": 10}}, "ground_state": {"method": "r²SCAN+rVV10", "program": "our DFT code", "energy_above_hull_meV_per_atom": 9, "magnetic_order": "none"}, "run_times": {"this_property": ["Our DFT code, r²SCAN+rVV10 single point with density of states, 2 runs (10 atoms, 108 k-points, 1,183-point k-mesh for the density of states): 87 s to 1.8 min each on 16 vCPUs (Intel Xeon).", "Of these, the runs added for the analysis of the shells (methods run: r²SCAN+rVV10) used 28 vCPU-minutes.", "Of these, the runs added for the analysis of the band edges (methods run: r²SCAN+rVV10) used 23 vCPU-minutes.", "A calculation may also rest on runs that weren't added for it."]}}